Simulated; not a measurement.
{"formula": "KGaW2O8", "space_group": "P-3m1", "property": "relaxed structure and formation energy", "method": {"name": "r²SCAN", "program": "dft", "known_error": "On oxides and halides in our tests, it missed measured formation enthalpies by 0.07 eV per atom and volumes by 1% on average. Its competing phases and elements may have used any of our builds. Put on one zero, their energies agreed within 0.13 meV per atom in nine of ten, but about one magnetic run in fifty ended in another state."}, "notes": ["The values with spin–orbit coupling rest on a further run, with no atom moved. All the others leave it out.", "The hull is built from a list of measured and predicted phases of these elements, in the same method. Most of those were relaxed by a learned potential and then loosely by DFT, which in a few left the potential's cell as it was.", "In our tests the cohesive energies of 22 transition metals missed by 0.4 eV per atom on average, and a compound carries its elements' errors in proportion.", "A label such as O1 counts that element's sites, in the structure's order.", "The formation energy is relative to bcc K, α-Ga, bcc W and O₂ molecules.", "Our list of phases has no other structure of this formula, so none was compared.", "In a wide-gap oxide of Ti, V, Nb, Ta, Mo or W, the gap in r²SCAN is typically 0 to 15% below the measured edge of absorption, by our tests."], "values": {"formation_energy_eV_per_atom": -2.276, "energy_above_hull_meV_per_atom": 34, "cohesive_energy_eV_per_atom": 5.81, "band_gap_eV": 5.18, "gap_is_direct": true, "least_direct_gap_eV": 5.18, "density_g_per_cm3": 5.15, "volume_Å3_per_atom": 16.23, "magnetic_order": "none", "formation_energy_with_spin_orbit_eV_per_atom": -2.267, "band_gap_with_spin_orbit_eV": 5.15, "least_direct_gap_with_spin_orbit_eV": 5.15, "dimensions_of_bonding": 3, "is_polar": false, "nearest_neighbours_Å": {"W–O": 1.74, "Ga–O": 1.95, "K–O": 2.83}, "neighbours": {"K": "12 O (6 at 2.83 and 6 at 3.27 Å)", "Ga": "6 O at 1.95 Å [GaO₆ octahedron]", "W": "4 O (1 at 1.74 and 3 at 1.79 Å) [WO₄ tetrahedron]", "O1": "1 W at 1.74 Å and 3 K at 3.27 Å", "O2": "1 W at 1.79 Å, 1 Ga at 1.95 Å (W–O–Ga 161°) and 1 K at 2.83 Å"}, "shortest_distances_of_other_pairs_Å": {"K–Ga": 3.52, "Ga–W": 3.69, "K–W": 3.73}, "lowest_mixture_of_other_formulas": [{"formula": "K2W4O13", "space_group": "P1", "share_of_atoms": 0.792, "formation_energy_eV_per_atom": -2.369, "structure_is_from": "the Materials Project"}, {"formula": "Ga2O3", "space_group": "C2/m", "share_of_atoms": 0.208, "formation_energy_eV_per_atom": -2.087, "structure_is_from": "the Materials Project"}], "energy_above_that_mixture_meV_per_atom": 34}, "structure": {"cell": {"a": 5.654, "c": 7.035}, "sites": [["K", "1a", 0, 0, 0], ["Ga", "1b", 0, 0, 0.5], ["W", "2d", "1/3", "2/3", 0.2562], ["O", "2d", "1/3", "2/3", 1.009], ["O", "6i", 0.1599, 0.8401, 0.3348]], "relaxed_in": "r²SCAN", "before_relaxation": {"source": "a calculated one from the Open Quantum Materials Database", "space_group": "P-3m1", "cell": {"a": 5.643, "c": 6.83}, "sites": [["K", "1a", 0, 0, 0], ["Ga", "1b", 0, 0, 0.5], ["W", "2d", "1/3", "2/3", 0.2451], ["O", "2d", "1/3", "2/3", 0.9871], ["O", "6i", 0.1591, 0.8409, 0.3286]]}}, "notes_on_the_results": {"notes": ["DFT reaches this structure both by itself and after a learned potential has taken the relaxation's first steps. No distortion of lower symmetry was looked for, except any that an order of spins or orbitals brings, so the crystal may be unstable against one.", "Through its 6 O, Ga shares corners with 6 W. Through its 4 O, W shares corners with 3 Ga. That count leaves out K.", "No moments survive from a start with parallel spins.", "The band gap is direct, at M."]}, "run_times": {"relaxation_and_ground_state": ["The learned potential PET-MAD, first guess at the structure, which DFT may not use (12 atoms): 9 s on 4 vCPUs (Intel Xeon).", "r²SCAN single point, 4 runs (12 atoms): from 5 s (36 k-points) to 11 s (4×4×4 k-mesh, spin-polarised) on 4 vCPUs (Intel Xeon), summing to 35 s.", "r²SCAN relaxation, 2 runs (12 atoms, 6 steps): 8 s (36 k-points) and 10 s (4×4×4 k-mesh) on 4 vCPUs (Intel Xeon).", "r²SCAN single point with band energies, 3 runs (12 atoms, 4×4×4 k-mesh): from 6 s (bands at 12 k-points) to 10 s (bands at 39 k-points) on 4 vCPUs (Intel Xeon), summing to 24 s.", "r²SCAN+SOC single point with band energies (12 atoms, 36 k-points, bands at 8 k-points): 12 s on 4 vCPUs (Intel Xeon).", "Together these used 6.5 vCPU-minutes."]}}